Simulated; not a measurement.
{"formula": "MnPaI6", "space_group": "C2/m", "property": "magnetic ground state among collinear orders", "method": {"name": "r²SCAN+U+rVV10 (U = 1.7 eV on Mn)", "program": "dft", "known_error": "On oxides and halides with a U in our tests, it told rightly whether a magnet has a net moment or is an antiferromagnet in 158 of 184, missed measured ordered moments by 0.3 μB on average, and gave an order to 10 of 11 that really have none."}, "notes": ["The moments are spins alone, and a site's is that within a sphere whose radius is about 0.4 of its atom's shortest bond.", "The values with spin–orbit coupling rest on a further run, with no atom moved and the spins started along c. All the others leave it out.", "Few compounds of Pa have been made, so a missing competing phase is likelier than usual.", "A partly filled 5f shell has several states in r²SCAN, and a calculation can end in one that is up to 0.1 eV per atom above the lowest, with another gap and another ranking of the magnetic orders.", "The moments on protactinium are the spins alone, without the orbital moment, which opposes the spin and is usually as large or larger. The real moments on protactinium, and their order, may be quite different, or they may vanish.", "r²SCAN puts the filled 5f levels of protactinium too high and the empty ones too low, so the real gap may be much wider than r²SCAN's, as it was by 1.5 to 2 eV in our tests of three dioxides.", "With spin–orbit coupling a gap in r²SCAN+U+rVV10 is usually too narrow, so it needn't be nearer the real one than the gap without."], "caution": "Some of these results are doubtful; see the notes after them.", "structure": {"cell": {"a": 7.305, "b": 12.788, "c": 7.31, "beta": 109.58}, "sites": [["Mn", "2a", 0, 0, 0], ["Pa", "2d", 0, 0.5, 0.5], ["I", "4i", 0.2509, 0, 0.7524], ["I", "8j", 0.2361, 0.1639, 0.2396]], "relaxed_in": "r²SCAN+U+rVV10 (U = 1.7 eV on Mn)", "starting_structure": "a calculated one from the Alexandria database"}, "values": {"magnetic_order": "ferromagnetic", "kind_of_order_is_decided_in_this_method": false, "net_moment_μB_per_formula_unit": 6.0, "magnetisation_T": 0.22, "site_moments_μB": {"Mn": 4.61, "Pa": 1.06}, "with_spin_orbit": {"sizes_of_spin_moments_μB": {"Mn": 4.61, "Pa": 0.98}, "net_spin_moment_μB_per_formula_unit": 5.93}, "without_it_on_the_same_k_points": {"sizes_of_spin_moments_μB": {"Mn": 4.61, "Pa": 1.06}, "net_spin_moment_μB_per_formula_unit": 6.0}, "list_of_orders": [{"order": "parallel spins", "energy_meV_per_magnetic_atom": 0}, {"order": "spins opposed in none of the Mn–Pa pairs at 4.21 Å, none at 5.97 Å and all of the Mn–Mn pairs at 7.37 Å", "energy_meV_per_magnetic_atom": 0.0}, {"order": "spins opposed in 1/4 of the Mn–Pa pairs at 4.21 Å, 1/4 at 5.97 Å and 1/4 of the Mn–Mn pairs at 7.37 Å", "energy_meV_per_magnetic_atom": 2.0}, {"order": "spins opposed in none of the Mn–Pa pairs at 4.21 Å, all at 5.97 Å and half of the Mn–Mn pairs at 7.37 Å", "energy_meV_per_magnetic_atom": 7.2}, {"order": "Mn opposed to Pa (spins opposed in all of the Mn–Pa pairs at 4.21 Å, all at 5.97 Å and none of the Mn–Mn pairs at 7.37 Å)", "energy_meV_per_magnetic_atom": 9.9}]}, "ground_state": {"method": "r²SCAN+U+rVV10", "program": "dft", "energy_above_hull_meV_per_atom": 30}, "notes_on_the_results": {"notes": ["By their coarse meshes of k-points, the list's energies can be several meV off.", "The magnetic order is undecided, since the lowest states are too close to rank with confidence. One of them has opposed spins and no net moment, and the values are for another. The pairs that I bridges at over 140° are Mn–I–Pa at 5.97 Å (179°).", "This is the lowest state found from 15 collinear starts. The list's distances and energies, per Mn or Pa atom, are from rougher runs with fewer k-points, on the structure relaxed from parallel spins. With the full k-points, and relaxed only where that promised a gain, the best other state lies within 0.1 meV per Mn or Pa atom of it. The list leaves out further states, from +2.2 up."]}}